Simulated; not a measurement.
{"formula": "CdAs2O6", "space_group": "P-31m", "property": "dielectric response", "method": {"name": "r²SCAN perturbation theory, at 0 K", "program": "dft", "known_error": "In our tests against measurements, in r²SCAN, electronic permittivities of main-group and closed-shell compounds were typically 4% too high (65 crystals), and static ones under 20 were 4% off (85, mostly measured at room temperature)."}, "notes": ["The indices and the reflectance, at normal incidence, hold well below the gap and above the vibrations, and the polarisability is by Clausius and Mossotti's relation. A single permittivity is a mean over directions, and the single index and the reflectance follow from the mean electronic permittivity. The principal indices are listed lowest first, and the birefringence is their spread.", "Tensors have x along a and y in the plane of a and b, and a Born tensor is that of the atom at its site's listed position, with a row for each direction of the field.", "The listed frequencies are harmonic, at Γ and transverse, with each degenerate set given once. Stability away from Γ wasn't calculated.", "The remaining notes are on the crystal's structure and ground state.", "The gap in r²SCAN is typically 20 to 30% too narrow, by our tests."], "values": {"static_permittivity": 10.5, "electronic_permittivity": 3.77, "ionic_permittivity": 6.74, "refractive_index": 1.94, "principal_refractive_indices": [1.846, 1.986, 1.986], "birefringence": 0.14, "reflectance_below_the_gap": 0.102, "electronic_polarisability_Å3_per_formula_unit": 11.4, "static_permittivity_tensor": [[11.6, 0, 0], [0, 11.6, 0], [0, 0, 8.31]], "electronic_permittivity_tensor": [[3.95, 0, 0], [0, 3.95, 0], [0, 0, 3.41]], "born_charges_e": [{"site": "Cd", "mean": 2.71, "tensor": [[2.51, 0, 0], [0, 2.51, 0], [0, 0, 3.12]]}, {"site": "As", "mean": 4.32, "tensor": [[4.95, 0, 0], [0, 4.95, 0], [0, 0, 3.05]]}, {"site": "O", "mean": -1.89, "tensor": [[-1.7, 0, -0.45], [0, -2.44, 0], [-0.45, 0, -1.54]]}], "infrared_active_frequencies_cm-1": [134, 144, 348, 358, 534, 610, 653], "permittivity_that_each_adds": [1.29, 1.18, 0.01, 2.04, 1.77, 0.0, 0.44], "other_optical_frequencies_cm-1": [201, 281, 397, 410, 526, 638, 704, 746, 753], "highest_polar_longitudinal_frequency_cm-1": 773}, "structure": {"cell": {"a": 4.845, "c": 4.903}, "sites": [["Cd", "1a", 0, 0, 0], ["As", "2d", "1/3", "2/3", 0.5], ["O", "6k", 0.3757, 0, 0.2915]], "relaxed_in": "r²SCAN", "starting_structure": "a measured one from the Crystallography Open Database"}, "ground_state": {"method": "r²SCAN", "program": "dft", "energy_above_hull_meV_per_atom": 0, "magnetic_order": "none"}, "notes_on_the_results": {"notes": ["Of the 6.74 that the ions add to the mean permittivity, 2.04 comes from the vibration at 358 cm⁻¹ (kinetic energy 79% O and 21% As), 1.77 from that at 534 cm⁻¹ (82% O and 17% As) and 1.29 from that at 134 cm⁻¹ (68% Cd, 20% As and 12% O). The polar vibrations' mean frequency, weighted by what each adds and taken over inverse squares, is 210 cm⁻¹.", "The lowest optical vibration's kinetic energy is 68% Cd, 20% As and 12% O, and the highest one's 98% O.", "The structure's symmetry forbids piezoelectricity."]}, "run_times": {"this_property": ["r²SCAN DFPT Γ-point phonons, permittivity and Born charges with their ground state (9 atoms, 5×5×5 k-mesh, further k-points of its own for the field's response): 20 s on 16 vCPUs (AMD EPYC)."]}}